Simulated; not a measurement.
{"formula": "Sr(OH)2", "space_group": "Pnma", "property": "self-trapping of a carrier as a small polaron", "of": {"carrier": "electron"}, "method": {"name": "r²SCAN supercell at one k-point, searched from several distortions in PBEsol, with the carrier's self-interaction avoided by taking its energy from an orbital of the distorted, neutral cell and its forces from a run with a twentieth of it, and corrected for the cell's size", "program": "VASP 6.6.1, with our DFT code for the permittivities, and pydefect 0.10.1 for the correction", "known_error": "In 34 cases in oxides and halides, of which only three were free holes, it agreed with measurement on whether a carrier traps itself."}, "notes": ["The remaining notes are on the crystal's structure and ground state.", "The gap in r²SCAN is typically 20 to 30% too narrow, by our tests."], "caution": "Some of these results are doubtful; see the notes after them.", "structure": {"cell": {"a": 9.833, "b": 3.915, "c": 6.041}, "sites": [["Sr", "4c", 0.1602, 0.25, 0.102], ["O", "4c", 0.3737, 0.25, 0.8706], ["O", "4c", 0.3939, 0.25, 0.3473], ["H", "4c", 0.4093, 0.25, 0.1885], ["H", "4c", 0.4717, 0.25, 0.8718]], "relaxed_in": "r²SCAN", "starting_structure": "a calculated one from the Materials Project"}, "values": {"trapping_energy_eV": null}, "ground_state": {"method": "r²SCAN", "program": "our DFT code", "energy_above_hull_meV_per_atom": 0, "magnetic_order": "none"}, "notes_on_the_results": {"notes": ["The supercell has 80 atoms, and its images lie 9.9 Å apart. In that cell, at one mean-value k-point, away from Γ, VASP relaxed four starting distortions with PBEsol, in which none bound the electron, and then the likeliest of them with r²SCAN. In r²SCAN, at that k-point, the undistorted cell's lowest empty orbital is 63% on O, 21% on Sr and 16% on H, counting only what lies within spheres about the atoms, which would miss much of it if it is s-like. The electron's level is the energy of the lowest empty orbital of the distorted, neutral cell.", "The numbers below aren't settled, and the electron may not be trapped at all, since it is spread over many atoms, and bound only by the correction for the cell's size.", "The electron traps itself, and gains 0.19 eV over a free one at the conduction-band bottom. Its level lies 1.97 eV below that edge, and the distortion costs 1.78 eV of that.", "20% of its orbital is on one O, with 42% in all on four more O nearby. The first O's bond to H, of 0.97 Å, lengthens by 0.03 Å, and its 3 bonds to Sr, of 2.53 to 2.58 Å, shorten by between 0.06 and 0.14 Å. The O moves 0.29 Å relative to those neighbours.", "These energies already include pydefect's correction for the cell's small size, mostly for the ions' polarisation beyond it. It lowers the electron's energy by 0.54 eV and deepens its level by 1.08 eV, but those parts depend on the supercell, and only the totals belong to the crystal. The correction uses a high-frequency permittivity of 2.6 to 2.7 by axis, and a static permittivity of 8.8 to 9.6 by axis.", "Starting from a distortion around Sr or H didn't leave the electron there in PBEsol.", "Hopping barrier: not settled, since hops are searched for in PBEsol, which doesn't hold the electron in this state.", "The remaining notes are on the crystal's structure and ground state.", "An estimate puts this formula's other structure higher. It rests on a stored DFT result in ABINIT's r²SCAN, shifted by a fit to the scale of our DFT code's r²SCAN. Only the shift depends on a structure that a learned potential relaxed."]}, "run_times": {"this_property": ["Our DFT code, r²SCAN single point (20 atoms, 40 k-points): 6 s on 4 vCPUs (Intel Xeon).", "Our DFT code, r²SCAN DFPT Γ-point phonons, permittivity and Born charges with their ground state (20 atoms, 40 k-points, further k-points of its own for the field's response): 32 s on 16 vCPUs (AMD EPYC).", "pydefect, finite-size charge corrections: 3 s on 4 vCPUs (AMD EPYC)."]}}